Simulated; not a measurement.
{"material": "amorphous SiO₂/largely crystalline HfO₂ with an oxide layer of 50% Li and 50% U", "family": "dipole layers between amorphous silica and largely crystalline hafnia", "design": {"dopant": "Li", "codopant": "U", "share": 50}, "added_cations_1e14_per_cm2": {"Li": 3.63, "U": 3.63}, "method": "Learned potentials made this structure. NEP89 quenched the two films, and PET-MAD relaxed them, and then, with every mass set to 25 u, melted the middle of the stack at 5000 K, held it at 3200 K for 4.5 ps, cooled it to 1400 K in 9 ps and then to 100 K, and relaxed it. r²SCAN at 500 eV (PAW, Γ point, dipole correction) then relaxed it for up to 12 steps, towards 0.12 eV/Å. Atoms tagged 0 stayed where the potentials put them, and those tagged 2 moved as one body. The undoped stacks' and crystalline oxides' values were calculated beforehand in the DFT code, with the same PAW files. A threshold shift is the vacuum step of a blank, which is the same stack with a layer of HfO₂, less this stack's.", "check_against_measurements": "This method missed its check: for six elements, differences between mean shifts were 0.32 V off, where 0.25 was allowed and predicting no change gives 0.44. That supports a large change's direction, and not its size. The other quantities are unchecked. No measured shift was compared for Li. No measured shift was compared for U.", "limits": "There is no silicon channel, gate metal or fixed charge, and the layer was put at the interface by hand. The potentials have no explicit long-range electrostatics. PET-MAD's energies favour large dipoles more than r²SCAN's do, so it probably exaggerates differences between layers. The slab's free faces can set its gap. The melt's height is fixed by an assumed volume for each oxide, which the added thickness mostly repeats.", "note": "This is one small glass. Its step scatters from glass to glass by 0.6 to 1.2 V, depending on the layer, so only the mean of many is a prediction. A state's shares are as the DFT code divides it among the atoms, and another division would give other shares.", "zero_of_the_shifts": "The blank only adds HfO₂ to HfO₂, which should shift nothing, yet its vacuum step lies 0.26 ± 0.05 V from that of the stack with no layer, for an unknown cause. So the zero of these shifts is unsure by about that much, and those from the blank were mostly more negative than the measured ones.", "threshold_shift_of_all_cells_V": {"mean": -0.603, "standard_error": 0.077, "cells": 122, "mean_from_the_stack_with_no_layer": -0.338}, "r2SCAN": {"vacuum_step_hafnia_less_silica_eV": -1.08, "slab_gap_eV": 1.169, "highest_filled_state_shares": {"O": 0.95, "Si": 0.0, "Hf": 0.05, "Li": 0.0, "U": 0.0}, "lowest_empty_state_shares": {"O": 0.08, "Si": 0.0, "Hf": 0.0, "Li": 0.0, "U": 0.92}, "threshold_shift_V": -0.022, "largest_force_left_eV_per_angstrom": 0.731, "dopants": {"Li": {"effective_coordination_number": 2.82, "oxygen_bond_angstrom": 1.911, "share_of_its_oxygens_on_Si": 0.33, "share_of_its_oxygens_on_Hf": 0.56}, "U": {"effective_coordination_number": 4.63, "oxygen_bond_angstrom": 2.034, "share_of_its_oxygens_on_Si": 0.4, "share_of_its_oxygens_on_Hf": 0.45}}, "Si_O_Si_bridges": 42, "oxygens_on_one_Si": 12, "O_O_bonds": 0}, "structure_from_the_learned_potentials": {"cell_angstrom": [10.5, 10.5, 29.0], "elements": "O Si O Si O O Si Si O Si O Si O O O O Si O O O O Si Si O O O Si O O O O O Si O O O O Si O O O O Si O O Si Si Si O O O Si O O Si O O O O O O Si Si O O O O O Si Si Si Si O O O O O Hf O Hf O Hf O O O O Hf O O O Hf O O O Hf Hf O O O O O Hf O O O Hf O O O O O Hf Hf Hf Hf Hf Hf O O Hf O O O O Hf Hf O Hf O O Hf O Hf O O O O Hf Hf Hf O O O O O O O O Li U Li U O O O O O U O Li O O O U O Li", "tags": "1100011110000011101010000110011010101000100101000000110010011111111111001212111211112212122112111112212212221221121221222122121222221111221212111111111111111111111111", "positions_angstrom": [[3.058, 5.149, 15.601], [6.115, 3.103, 10.772], [5.775, 4.204, 5.522], [0.482, 7.724, 6.165], [7.397, 4.171, 7.532], [4.371, 7.816, 13.218], [5.376, 0.161, 10.504], [3.718, 6.38, 16.416], [6.991, 3.485, 12.01], [7.151, 4.893, 6.085], [1.87, 5.605, 8.4], [2.647, 4.184, 8.411], [4.549, 8.046, 6.423], [10.038, 4.964, 7.396], [5.318, 1.688, 11.03], [5.263, 4.35, 10.115], [5.915, 5.808, 9.79], [0.224, 9.252, 5.621], [7.498, 5.493, 9.89], [6.677, 8.81, 7.536], [9.572, 0.35, 15.197], [1.114, 0.074, 6.073], [10.056, 5.0, 5.765], [2.691, 8.866, 8.326], [0.391, 0.531, 7.441], [2.73, 7.719, 16.317], [1.827, 3.414, 11.319], [0.072, 7.45, 7.741], [1.223, 1.496, 5.292], [10.047, 6.114, 9.832], [0.607, 4.368, 11.757], [8.544, 4.627, 5.261], [2.796, 9.384, 9.822], [0.797, 4.043, 5.285], [2.902, 3.214, 12.54], [3.434, 2.932, 5.576], [6.671, 10.269, 9.598], [5.918, 7.465, 7.054], [4.088, 4.281, 7.675], [10.306, 6.548, 5.283], [5.109, 7.016, 15.921], [8.363, 1.619, 7.626], [0.286, 5.98, 8.421], [2.655, 3.836, 9.981], [2.669, 10.062, 6.127], [4.675, 8.05, 11.647], [9.507, 0.617, 8.249], [7.537, 9.067, 8.882], [5.611, 6.534, 8.346], [2.092, 7.518, 6.113], [8.942, 9.605, 8.354], [4.738, 3.371, 6.479], [7.165, 2.623, 9.605], [9.802, 1.039, 9.82], [7.131, 2.637, 8.016], [1.788, 3.089, 7.538], [7.576, 4.529, 18.385], [5.706, 2.26, 7.249], [6.842, 6.506, 6.117], [8.784, 6.213, 12.064], [3.951, 0.015, 9.75], [0.483, 0.613, 10.889], [1.968, 3.931, 15.621], [5.413, 3.601, 16.573], [5.412, 9.51, 11.662], [10.493, 0.269, 12.384], [5.489, 6.839, 10.977], [1.344, 9.884, 10.285], [3.372, 2.148, 13.635], [8.606, 6.502, 10.48], [1.808, 2.898, 5.901], [3.081, 8.616, 6.761], [1.055, 3.702, 16.902], [2.079, 9.084, 23.735], [9.014, 0.4, 20.119], [5.579, 9.082, 23.731], [9.069, 7.824, 19.59], [0.24, 6.781, 19.614], [7.297, 9.951, 18.014], [3.83, 2.685, 23.297], [3.63, 3.045, 18.86], [3.893, 1.166, 19.414], [3.209, 0.152, 17.789], [8.73, 1.836, 17.843], [3.832, 4.154, 21.906], [7.331, 4.153, 21.915], [5.415, 4.068, 18.554], [2.088, 6.641, 23.68], [0.148, 3.219, 19.195], [0.329, 4.157, 21.919], [7.329, 2.68, 23.302], [5.579, 1.275, 17.828], [5.559, 5.665, 19.962], [9.079, 6.64, 23.687], [3.71, 6.913, 19.576], [0.205, 1.333, 19.592], [6.106, 2.72, 19.769], [8.992, 4.875, 15.756], [1.933, 8.006, 19.067], [2.083, 3.833, 23.727], [7.333, 1.428, 21.716], [6.139, 8.463, 16.992], [3.838, 6.682, 21.721], [0.322, 1.431, 21.721], [8.0, 8.664, 15.882], [5.582, 5.272, 22.203], [0.327, 9.403, 21.921], [7.332, 6.681, 21.725], [10.162, 5.928, 17.849], [3.828, 9.402, 21.914], [9.077, 3.832, 23.735], [9.434, 3.881, 17.702], [9.041, 10.187, 17.028], [3.831, 7.934, 23.308], [1.812, 9.309, 17.477], [0.329, 7.936, 23.315], [9.079, 5.273, 22.211], [2.042, 0.543, 20.101], [5.58, 1.389, 23.667], [7.329, 7.933, 23.311], [3.828, 1.428, 21.715], [0.341, 0.127, 17.973], [7.331, 9.4, 21.917], [5.581, 6.638, 23.681], [9.1, 6.913, 16.368], [0.328, 2.685, 23.305], [9.236, 5.348, 20.178], [5.58, 0.016, 22.198], [0.331, 6.683, 21.729], [9.077, 9.084, 23.739], [2.078, 0.02, 22.204], [5.577, 3.83, 23.728], [7.641, 6.352, 19.529], [0.979, 4.303, 14.402], [5.53, 0.104, 20.123], [4.963, 2.336, 13.945], [2.078, 1.393, 23.672], [9.078, 0.02, 22.205], [7.173, 1.072, 19.413], [2.082, 5.273, 22.205], [2.059, 5.607, 20.071], [9.075, 1.39, 23.678], [2.773, 2.546, 15.145], [4.924, 8.158, 18.592], [4.903, 9.839, 15.564], [8.846, 8.846, 13.013], [1.697, 9.923, 15.404], [10.345, 8.507, 16.804], [1.947, 4.024, 18.72], [3.287, 9.112, 14.424], [8.89, 2.004, 14.786], [9.819, 5.035, 13.545], [1.721, 8.492, 13.353], [7.374, 6.974, 17.607], [9.158, 3.247, 13.381], [7.081, 1.7, 15.274], [3.182, 0.551, 13.416], [5.277, 1.691, 15.951], [7.98, 7.936, 9.963], [8.688, 2.902, 11.429], [1.392, 1.912, 10.959], [3.851, 5.726, 17.929], [3.287, 8.203, 10.815], [10.281, 9.328, 13.98], [10.055, 6.913, 14.464], [6.73, 2.858, 13.625]]}, "structure_after_r2SCAN": {"cell_angstrom": [10.5, 10.5, 29.0], "elements": "O Si O Si O O Si Si O Si O Si O O O O Si O O O O Si Si O O O Si O O O O O Si O O O O Si O O O O Si O O Si Si Si O O O Si O O Si O O O O O O Si Si O O O O O Si Si Si Si O O O O O Hf O Hf O Hf O O O O Hf O O O Hf O O O Hf Hf O O O O O Hf O O O Hf O O O O O Hf Hf Hf Hf Hf Hf O O Hf O O O O Hf Hf O Hf O O Hf O Hf O O O O Hf Hf Hf O O O O O O O O Li U Li U O O O O O U O Li O O O U O Li", "tags": "1100011110000011101010000110011010101000100101000000110010011111111111001212111211112212122112111112212212221221121221222122121222221111221212111111111111111111111111", "positions_angstrom": [[3.612, 5.42, 15.625], [6.194, 3.135, 10.815], [5.775, 4.204, 5.522], [0.482, 7.724, 6.165], [7.397, 4.171, 7.532], [4.186, 7.957, 13.233], [5.484, 0.207, 10.516], [4.363, 6.62, 16.432], [7.136, 3.502, 12.015], [7.151, 4.893, 6.085], [1.87, 5.605, 8.4], [2.647, 4.184, 8.411], [4.549, 8.046, 6.423], [10.038, 4.964, 7.396], [5.4, 1.712, 11.092], [5.268, 4.376, 10.207], [5.867, 5.854, 9.838], [0.224, 9.252, 5.621], [7.444, 5.56, 10.052], [6.677, 8.81, 7.536], [10.169, 0.574, 15.173], [1.114, 0.074, 6.073], [10.056, 5.0, 5.765], [2.691, 8.866, 8.326], [0.391, 0.531, 7.441], [3.369, 7.996, 16.387], [1.916, 3.587, 11.418], [0.072, 7.45, 7.741], [1.223, 1.496, 5.292], [10.012, 6.07, 9.812], [0.983, 4.827, 11.89], [8.544, 4.627, 5.261], [2.886, 9.593, 9.727], [0.797, 4.043, 5.285], [3.13, 3.237, 12.454], [3.434, 2.932, 5.576], [6.787, 10.295, 9.655], [5.918, 7.465, 7.054], [4.088, 4.281, 7.675], [10.306, 6.548, 5.283], [5.768, 7.225, 15.935], [8.363, 1.619, 7.626], [0.286, 5.98, 8.421], [2.608, 3.716, 9.952], [2.669, 10.062, 6.127], [4.554, 8.166, 11.642], [9.507, 0.617, 8.249], [7.537, 9.067, 8.882], [5.611, 6.534, 8.346], [2.092, 7.518, 6.113], [8.942, 9.605, 8.354], [4.738, 3.371, 6.479], [7.161, 2.655, 9.597], [9.828, 1.191, 9.736], [7.131, 2.637, 8.016], [1.788, 3.089, 7.538], [8.214, 4.752, 18.386], [5.706, 2.26, 7.249], [6.842, 6.506, 6.117], [8.966, 6.385, 12.108], [4.176, 0.041, 9.58], [0.471, 0.848, 10.834], [2.45, 4.267, 15.59], [5.952, 3.71, 16.553], [5.396, 9.557, 11.678], [10.352, 0.06, 12.092], [5.297, 6.919, 10.949], [1.617, 10.472, 10.131], [3.683, 2.312, 13.644], [8.627, 6.542, 10.529], [1.808, 2.898, 5.901], [3.081, 8.616, 6.761], [1.587, 4.003, 16.902], [2.816, 9.242, 23.761], [9.765, 0.575, 20.126], [6.316, 9.24, 23.757], [9.777, 7.991, 19.704], [0.953, 6.986, 19.67], [8.089, 10.125, 17.996], [4.567, 2.843, 23.323], [4.319, 3.255, 18.827], [4.708, 1.444, 19.534], [4.096, 0.398, 17.9], [9.435, 2.075, 17.908], [4.569, 4.312, 21.932], [8.068, 4.311, 21.941], [6.129, 4.26, 18.534], [2.825, 6.799, 23.705], [0.914, 3.421, 19.261], [1.066, 4.315, 21.944], [8.065, 2.838, 23.327], [6.407, 1.433, 17.79], [6.254, 5.845, 19.968], [9.815, 6.798, 23.712], [4.426, 7.073, 19.632], [0.959, 1.54, 19.666], [6.696, 2.839, 19.762], [9.592, 5.148, 15.763], [2.67, 8.22, 19.228], [2.82, 3.991, 23.753], [8.07, 1.586, 21.741], [6.769, 8.718, 17.002], [4.574, 6.84, 21.747], [1.058, 1.589, 21.746], [8.791, 8.912, 15.792], [6.319, 5.43, 22.229], [1.064, 9.561, 21.947], [8.069, 6.839, 21.75], [10.844, 6.138, 17.906], [4.565, 9.56, 21.94], [9.814, 3.99, 23.761], [10.152, 4.08, 17.843], [9.845, 10.439, 17.037], [4.567, 8.092, 23.334], [2.607, 9.614, 17.767], [1.066, 8.094, 23.34], [9.816, 5.431, 22.237], [2.795, 0.684, 20.096], [6.317, 1.547, 23.693], [8.066, 8.091, 23.337], [4.565, 1.586, 21.741], [1.129, 0.447, 17.98], [8.068, 9.558, 21.942], [6.318, 6.796, 23.706], [9.809, 7.151, 16.474], [1.064, 2.843, 23.331], [9.943, 5.488, 20.166], [6.317, 0.174, 22.224], [1.068, 6.841, 21.755], [9.814, 9.242, 23.765], [2.814, 0.178, 22.23], [6.314, 3.988, 23.754], [8.353, 6.548, 19.56], [1.464, 4.793, 14.425], [6.3, 0.254, 20.137], [5.259, 2.45, 13.991], [2.814, 1.551, 23.698], [9.814, 0.178, 22.23], [7.917, 1.228, 19.418], [2.819, 5.431, 22.231], [2.795, 5.782, 20.08], [9.812, 1.548, 23.704], [3.07, 2.826, 15.086], [5.6, 8.344, 18.551], [5.522, 10.056, 15.586], [8.324, 9.2, 13.138], [2.769, 10.49, 15.812], [11.077, 8.733, 16.993], [2.68, 4.252, 18.75], [3.574, 9.407, 14.55], [9.255, 2.165, 14.788], [10.166, 5.28, 13.615], [1.534, 9.134, 13.896], [8.105, 7.281, 17.628], [9.479, 3.5, 13.416], [7.449, 1.848, 15.237], [3.463, 0.711, 13.402], [5.69, 1.789, 16.029], [7.992, 7.952, 9.973], [8.87, 3.038, 11.577], [0.922, 2.298, 11.38], [4.52, 5.943, 17.929], [3.16, 8.469, 10.871], [9.993, 9.394, 13.788], [10.341, 7.184, 14.4], [6.938, 3.171, 13.727]]}, "run_times": ["melt and quench of 2 cells with the learned potential PET-MAD, 64 runs (166 atoms): 2,204 to 5,526 s each on 4 vCPUs (AMD EPYC, Intel Xeon).", "r²SCAN relaxation, 127 runs (166 atoms): 460 to 5,782 s each on 16 vCPUs (AMD EPYC, Intel Xeon).", "HSE06 single point, 4 runs (166 atoms): 668 to 1,312 s each on 16 vCPUs (AMD EPYC, Intel Xeon)."]}